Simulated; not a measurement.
{"formula": "CsK2Ga9", "space_group": "I-4m2", "property": "effective masses", "method": {"name": "r²SCAN without spin–orbit coupling or phonons, as the bare bands' conductivity masses, averaged over each edge's carriers at 300 K", "program": "The DFT code and BoltzTraP2 26.3.1", "known_error": "In our tests against HSE06 with spin–orbit coupling, r²SCAN's mean masses were 8% off for the electrons of 12 semiconductors and 13% off for the holes of nine, which were mostly too light."}, "notes": ["A carrier's mass is the harmonic mean over directions.", "The distance to the next band is the least at one k-point, among the states within 0.1 eV of the edge.", "Coordinates of k are in the reciprocal axes of the conventional cell."], "caution": "Some of these results are doubtful; see the notes after them.", "structure": {"cell": {"a": 6.239, "c": 15.131}, "sites": [["Cs", "2a", 0, 0, 0], ["K", "4f", 0, 0.5, 0.1271], ["Ga", "2b", 0, 0, 0.5], ["Ga", "8i", 0.2064, 0, 0.2239], ["Ga", "8i", 0.3047, 0, 0.39]], "relaxed_in": "r²SCAN", "starting_structure": "a calculated one from the Open Quantum Materials Database"}, "values": {"electron_mass_mₑ": 0.49, "electron_masses_by_direction_mₑ": {"in the ab plane": 0.51, "along c": 0.44}, "electron_density_of_states_mass_mₑ": 0.84, "effective_density_of_conduction_states_at_300_K_per_cm3": 1.9e+19, "conduction_bottom_at": "zone-boundary point k = (0.5, 0.5, 0)", "distance_to_the_next_conduction_band_eV": 0.6, "hole_mass_mₑ": 0.25, "hole_masses_by_direction_mₑ": {"in the ab plane": 0.18, "along c": 1.1}, "hole_density_of_states_mass_mₑ": 2.6, "effective_density_of_valence_states_at_300_K_per_cm3": 1.1e+20, "valence_top_at": "near k = (0.39, 0.11, 1)", "distance_to_the_next_valence_band_eV": 0.33}, "ground_state": {"method": "r²SCAN", "program": "dft", "energy_above_hull_meV_per_atom": 10, "magnetic_order": "none"}, "notes_on_the_results": {"notes": ["The valence band comes within 0.02 eV of its top at a point near k = (0.39, 0.39, 0.27) too.", "HSE06 puts the valence top near k = (0.38, 0.12, 0.91), so the holes' masses may differ from these.", "The remaining notes are on the crystal's structure and ground state.", "In r²SCAN, a gap as narrow as this crystal's is often half the real one, or less."]}, "run_times": {"this_property": ["r²SCAN single point with band energies, 2 runs (12 atoms, 75 k-points): 12 s (bands at 1 k-point) and 21 s (bands at 27 k-points) on 4 vCPUs (Intel Xeon).", "r²SCAN single point with band energies, 5 runs (12 atoms, 75 k-points): from 19 s (bands at 259 k-points) to 63 s (bands at 248 k-points) on 16 vCPUs, summing to 3.1 min.", "BoltzTraP2, band interpolation and Boltzmann transport (12 atoms, 3 bands, 660 irreducible k-points): 16 s on 4 vCPUs (AMD EPYC).", "Together these used 53 vCPU-minutes."]}}